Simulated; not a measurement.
{"formula": "NaCaPuF6", "space_group": "P3", "property": "relaxed structure and formation energy", "method": {"name": "r²SCAN", "program": "dft", "known_error": "On compounds of Pa to Cm in our tests, with or without rVV10, it missed over 50 measured formation enthalpies by 0.07 to 0.08 eV per atom and 147 volumes by 2.2% on average."}, "notes": ["A learned potential took the relaxation's first steps, and DFT finished it. No distortion of lower symmetry was looked for, except any that an order of spins or orbitals brings, so the crystal may be unstable against one.", "The values with spin–orbit coupling rest on a further run, with no atom moved and the spins started along c. All the others leave it out. With Pa to Cm we haven't tested the coupling's effect on the formation energy against measurement, and it can differ much between functionals and between programs.", "The hull is built from a list of measured and predicted phases of these elements, in the same method. Most of those were relaxed by a learned potential and then loosely by DFT, which in a few left the potential's cell as it was.", "In our tests the cohesive energies of Th to Cm missed by up to 1 eV per atom.", "The density takes Pu's mass number as 244.", "A label such as F1 counts that element's sites, in the structure's order.", "The formation energy is relative to bcc Na, fcc Ca, distorted δ-Pu (not its usual form, antiferromagnetic in r²SCAN, unlike the real metal) and F₂ molecules.", "Our list of phases has no other structure of this formula, so none was compared.", "A partly filled 5f shell has several states in r²SCAN, and a calculation can end in one that is up to 0.1 eV per atom above the lowest, with another gap and another ranking of the magnetic orders.", "The moments on plutonium are the spins alone, without the orbital moment, which opposes the spin and is usually as large or larger. The real moments on plutonium, and their order, may be quite different, or they may vanish. With five 5f electrons plutonium's real moment is about 1 μB at most, and with six it is zero, so a larger spin here doesn't mean a larger real moment.", "Plutonium has no stable isotope, so this crystal is radioactive.", "Its gap is called direct or indirect in the zone of the magnetic cell, which is twice as large as the crystal's primitive cell and folds its bands. r²SCAN puts the filled 5f levels of plutonium too high and the empty ones too low, so the real gap may be much wider than r²SCAN's, as it was by 1.5 to 2 eV in our tests of three dioxides.", "With spin–orbit coupling a gap in r²SCAN is usually too narrow, so it needn't be nearer the real one than the gap without.", "r²SCAN can choose the wrong magnetic order, or give one to a crystal that really has none."], "caution": "Some of these results are doubtful; see the notes after them.", "structure": {"cell": {"a": 6.034, "c": 3.7}, "sites": [["Na", "1a", 0, 0, 0], ["Ca", "1b", "1/3", "2/3", 0.2403], ["Pu", "1c", "2/3", "1/3", 0.7249], ["F", "3d", 0.0836, 0.6979, 0.7362], ["F", "3d", 0.3899, 0.0828, 0.2273]], "relaxed_in": "r²SCAN", "before_relaxation": {"source": "a calculated one, made by putting other elements into a structure from the Materials Project or the Crystallography Open Database and relaxing it with the learned potential PET-OMat", "space_group": "P3", "cell": {"a": 6.11, "c": 3.75}, "sites": [["Na", "1a", 0, 0, 0], ["Ca", "1b", "1/3", "2/3", 0.2521], ["Pu", "1c", "2/3", "1/3", 0.7319], ["F", "3d", 0.0804, 0.6942, 0.7438], ["F", "3d", 0.3926, 0.0846, 0.2362]]}}, "values": {"formation_energy_eV_per_atom": -3.93, "energy_above_hull_meV_per_atom": 5, "cohesive_energy_eV_per_atom": 5.23, "band_gap_eV": 0.95, "gap_is_direct": false, "least_direct_gap_eV": 0.97, "density_g_per_cm3": 5.99, "volume_Å3_per_atom": 12.96, "magnetic_order": "antiferromagnetic", "kind_of_order_is_decided_in_this_method": false, "net_moment_μB_per_formula_unit": 0.0, "formation_energy_with_spin_orbit_eV_per_atom": -3.915, "band_gap_with_spin_orbit_eV": 0.81, "dimensions_of_bonding": 3, "is_polar": true, "nearest_neighbours_Å": {"Na–F": 2.31, "Ca–F": 2.36, "Pu–F": 2.37}, "neighbours": {"Na": "6 F (3 at 2.31 and 3 at 2.33 Å)", "Ca": "9 F (3 at 2.36, 3 at 2.44 and 3 at 2.46 Å) [CaF₉ tricapped trigonal prism]", "Pu": "9 F (3 at 2.37, 3 at 2.44 and 3 at 2.45 Å) [PuF₉ tricapped trigonal prism]", "F1": "1 Na at 2.33 Å, 1 Pu at 2.37 Å and 2 Ca at 2.44 and 2.46 Å", "F2": "1 Na at 2.31 Å, 1 Ca at 2.36 Å and 2 Pu at 2.44 and 2.45 Å"}, "shortest_distances_of_other_pairs_Å": {"Na–Ca": 3.6, "Na–Pu": 3.63, "Na–Na": 3.7, "Ca–Ca": 3.7, "Pu–Pu": 3.7, "Ca–Pu": 3.92}, "lowest_mixture_of_other_formulas": [{"formula": "PuF3", "space_group": "P6_3cm", "share_of_atoms": 0.444, "formation_energy_eV_per_atom": -4.194, "structure_is_by_analogy": true}, {"formula": "CaF2", "space_group": "Fm-3m", "share_of_atoms": 0.333, "formation_energy_eV_per_atom": -4.245, "structure_is_from": "the Materials Project"}, {"formula": "NaF", "space_group": "Fm-3m", "share_of_atoms": 0.222, "formation_energy_eV_per_atom": -2.951, "structure_is_from": "the Materials Project"}], "energy_above_that_mixture_meV_per_atom": 5}, "notes_on_the_results": {"notes": ["Through its 6 F, Na shares edges with 3 Ca and 3 Pu, and corners with 3 Ca and 3 Pu. Through its 9 F, Ca shares faces with 2 Ca, edges with 3 Na and 6 Pu, and corners with 3 Na. Through its 9 F, Pu shares faces with 2 Pu, edges with 3 Na and 6 Ca, and corners with 3 Na.", "The magnetic order is undecided, since the lowest states are too close to rank with confidence.", "In its magnetic order, a distortion strains the crystal by up to 0.3% and shifts atoms by up to 0.02 Å, which is averaged out in the structure that is given. Before that averaging, Pu has 9 F at 2.35 to 2.47 Å."]}, "run_times": {"relaxation_and_ground_state": ["r²SCAN single point, 9 runs (spin-polarised): from 17 s (9 atoms, 72 k-points) to 77 s (9 atoms, 112 k-points, light settings) on 4 vCPUs (AMD EPYC), summing to 5.6 min.", "r²SCAN single point, 12 runs (spin-polarised): from 27 s (18 atoms, 4×4×4 k-mesh, light settings) to 3.4 min (36 atoms, 48 k-points, light settings) on 16 vCPUs, summing to 21 min.", "r²SCAN relaxation, 4 runs (spin-polarised): from 87 s (9 atoms, 288 k-points, 7 steps) to 9.4 min (18 atoms, 80 k-points, 7 steps) on 16 vCPUs (AMD EPYC), summing to 18 min.", "r²SCAN relaxation, with its SCF unconverged (18 atoms, 80 k-points, spin-polarised): 2.4 min on 16 vCPUs (AMD EPYC).", "r²SCAN single point with band energies, 3 runs (18 atoms, spin-polarised): from 37 s (48 k-points, bands at 13 k-points) to 2.8 min (144 k-points, bands at 322 k-points) on 16 vCPUs (AMD EPYC), summing to 4.3 min.", "r²SCAN+SOC single point with band energies, 2 runs (18 atoms, 48 k-points): 14 min (bands at 13 k-points) and 31 min (with a search for the band edges over many further k-points) on 16 vCPUs.", "Together these used 25 vCPU-hours."]}}